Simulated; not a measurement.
{"formula": "C11H12O4", "space_group": "Cc", "property": "electric field gradients and quadrupole couplings", "method": {"name": "r²SCAN+rVV10", "program": "dft", "known_error": "In our tests on 74 crystals, 83 quadrupole couplings of various elements lay typically 10% from the measured ones, and within 25% four times in five, though small ones can be far off."}, "notes": ["The gradients are for atoms at rest. Vzz is the tensor's principal value of largest size. A coupling is the size of eQVzz/h, for the isotope's tabulated quadrupole moment Q (Stone, IAEA, INDC(NDS)-0833, 2021). A site's number counts its element's sites in the structure's order.", "Our tests had no ²H. Where water or a CH₃, NH₃ or NH₄ group turns, a measured coupling is an average, and can be far smaller.", "The remaining notes are on the crystal's structure and ground state.", "In a crystal of molecules, the gap in r²SCAN+rVV10 was typically 35 to 45% narrower than by G₀W₀ in our tests."], "caution": "Some of these results are doubtful; see the notes after them.", "structure": {"cell": {"a": 5.337, "b": 18.243, "c": 9.433, "beta": 102.95}, "sites": [["C", "4a", 0, 0.0299, 0], ["C", "4a", 0.0053, 0.1039, 0.5825], ["C", "4a", 0.0212, 0.0491, 0.4602], ["C", "4a", 0.1006, 0.1462, 0.112], ["C", "4a", 0.1711, 0.0738, 0.0956], ["C", "4a", 0.194, 0.3707, 0.4372], ["C", "4a", 0.2186, 0.3814, 0.0576], ["C", "4a", 0.2668, 0.4382, 0.8466], ["C", "4a", 0.2671, 0.4434, 0.4239], ["C", "4a", 0.3652, 0.3259, 0.5339], ["C", "4a", 0.3782, 0.2227, 0.8744], ["H", "4a", 0.001, 0.2373, 0.3372], ["H", "4a", 0.0887, 0.082, 0.6904], ["H", "4a", 0.1078, 0.1543, 0.5688], ["H", "4a", 0.1181, 0.4244, 0.104], ["H", "4a", 0.1892, 0.0588, 0.4147], ["H", "4a", 0.1697, 0.3281, 0.0956], ["H", "4a", 0.1834, 0.2259, 0.808], ["H", "4a", 0.2823, 0.4227, 0.7374], ["H", "4a", 0.3527, 0.0521, 0.1549], ["H", "4a", 0.3189, 0.2691, 0.5491], ["H", "4a", 0.3951, 0.166, 0.2684], ["H", "4a", 0.3744, 0.2324, 0.9881], ["O", "4a", 0.1214, 0.4939, 0.3337], ["O", "4a", 0.1327, 0.3823, 0.9], ["O", "4a", 0.2593, 0.1935, 0.2028], ["O", "4a", 0.4639, 0.1499, 0.8554]], "relaxed_in": "r²SCAN+rVV10", "starting_structure": "a measured one from the Crystallography Open Database"}, "values": {"sites": {"C1": {"Vzz_1e21_V_per_m2": 1.98, "asymmetry": 0.6}, "C2": {"Vzz_1e21_V_per_m2": 1.06, "asymmetry": 0.8}, "C3": {"Vzz_1e21_V_per_m2": -0.96, "asymmetry": 0.74}, "C4": {"Vzz_1e21_V_per_m2": -3.18, "asymmetry": 0.34}, "C5": {"Vzz_1e21_V_per_m2": 1.25, "asymmetry": 0.17}, "C6": {"Vzz_1e21_V_per_m2": -2.79, "asymmetry": 0.4}, "C7": {"Vzz_1e21_V_per_m2": 4.7, "asymmetry": 0.14}, "C8": {"Vzz_1e21_V_per_m2": -4.31, "asymmetry": 0.62}, "C9": {"Vzz_1e21_V_per_m2": -2.96, "asymmetry": 0.94}, "C10": {"Vzz_1e21_V_per_m2": 0.8, "asymmetry": 0.15}, "C11": {"Vzz_1e21_V_per_m2": 4.74, "asymmetry": 0.05}, "H1": {"Vzz_1e21_V_per_m2": 2.63, "asymmetry": 0.07, "isotope": "2H", "quadrupole_coupling_size_MHz": 0.182, "highest_NQR_line_MHz": 0.14}, "H2": {"Vzz_1e21_V_per_m2": 2.74, "asymmetry": 0.02, "isotope": "2H", "quadrupole_coupling_size_MHz": 0.189, "highest_NQR_line_MHz": 0.143}, "H3": {"Vzz_1e21_V_per_m2": 2.79, "asymmetry": 0.03, "isotope": "2H", "quadrupole_coupling_size_MHz": 0.193, "highest_NQR_line_MHz": 0.146}, "H4": {"Vzz_1e21_V_per_m2": 2.62, "asymmetry": 0.06, "isotope": "2H", "quadrupole_coupling_size_MHz": 0.181, "highest_NQR_line_MHz": 0.138}, "H5": {"Vzz_1e21_V_per_m2": 2.69, "asymmetry": 0.0, "isotope": "2H", "quadrupole_coupling_size_MHz": 0.186, "highest_NQR_line_MHz": 0.14}, "H6": {"Vzz_1e21_V_per_m2": 2.72, "asymmetry": 0.07, "isotope": "2H", "quadrupole_coupling_size_MHz": 0.188, "highest_NQR_line_MHz": 0.144}, "H7": {"Vzz_1e21_V_per_m2": 2.77, "asymmetry": 0.1, "isotope": "2H", "quadrupole_coupling_size_MHz": 0.192, "highest_NQR_line_MHz": 0.149}, "H8": {"Vzz_1e21_V_per_m2": 2.63, "asymmetry": 0.03, "isotope": "2H", "quadrupole_coupling_size_MHz": 0.182, "highest_NQR_line_MHz": 0.138}, "H9": {"Vzz_1e21_V_per_m2": 2.95, "asymmetry": 0.11, "isotope": "2H", "quadrupole_coupling_size_MHz": 0.204, "highest_NQR_line_MHz": 0.158}, "H10": {"Vzz_1e21_V_per_m2": 2.97, "asymmetry": 0.1, "isotope": "2H", "quadrupole_coupling_size_MHz": 0.205, "highest_NQR_line_MHz": 0.159}, "H11": {"Vzz_1e21_V_per_m2": 3.43, "asymmetry": 0.15, "isotope": "2H", "quadrupole_coupling_size_MHz": 0.237, "highest_NQR_line_MHz": 0.187}, "H12": {"Vzz_1e21_V_per_m2": 2.67, "asymmetry": 0.08, "isotope": "2H", "quadrupole_coupling_size_MHz": 0.184, "highest_NQR_line_MHz": 0.142}, "O1": {"Vzz_1e21_V_per_m2": 16.7, "asymmetry": 0.86, "Vzz_axis": "at 36° to its shortest bond (to C)", "isotope": "17O", "quadrupole_coupling_size_MHz": 10.3, "highest_NQR_line_MHz": 2.8}, "O2": {"Vzz_1e21_V_per_m2": -17.5, "asymmetry": 0.91, "Vzz_axis": "at 89° to its shortest bond (to C)", "isotope": "17O", "quadrupole_coupling_size_MHz": 10.8, "highest_NQR_line_MHz": 2.91}, "O3": {"Vzz_1e21_V_per_m2": 15.3, "asymmetry": 0.79, "Vzz_axis": "at 45° to the line to its nearest atom, an H", "isotope": "17O", "quadrupole_coupling_size_MHz": 9.49, "highest_NQR_line_MHz": 2.6}, "O4": {"Vzz_1e21_V_per_m2": 17.6, "asymmetry": 0.69, "Vzz_axis": "at 30° to its shortest bond (to C)", "isotope": "17O", "quadrupole_coupling_size_MHz": 10.9, "highest_NQR_line_MHz": 3.03}}}, "ground_state": {"method": "r²SCAN+rVV10", "program": "dft", "energy_above_hull_meV_per_atom": 227, "magnetic_order": "none"}, "notes_on_the_results": {"notes": ["By Löwdin's projections, O1's p orbital along the axis of Vzz holds 1.26 electrons, and the two across it 1.72 each on average; O2's p orbital along the axis of Vzz holds 1.87 electrons, and the two across it 1.43 each on average; O4's p orbital along the axis of Vzz holds 1.25 electrons, and the two across it 1.73 each on average. These counts move charge from anions to cations, so they compare only between sites with like neighbours, and to about 0.03 electron. In our tests such counts followed large changes of a gradient, but not always those of about 10%.", "Where the asymmetry is near 1, Vzz's sign and axis say little.", "The remaining notes are on the crystal's structure and ground state.", "Its volume ends 5% smaller than in the measured structure from which it began. The calculation leaves out thermal and zero-point expansion."]}, "run_times": {"this_property": ["r²SCAN+rVV10 single point with electric field gradients (54 atoms, 108 k-points): 32 s on 16 vCPUs (Intel Xeon).", "r²SCAN+rVV10 single point (54 atoms, 108 k-points): 63 s on 16 vCPUs (Intel Xeon).", "Together these used 25 vCPU-minutes."]}}